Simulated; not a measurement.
{"formula": "Rh2ZnGa", "space_group": "P4/mmm", "property": "electric field gradients and quadrupole couplings", "method": {"name": "r²SCAN", "program": "dft", "known_error": "In our tests on 74 crystals, 83 quadrupole couplings of various elements lay typically 10% from the measured ones, and within 25% four times in five, though small ones can be far off."}, "notes": ["The gradients are for atoms at rest. Vzz is the tensor's principal value of largest size. A coupling is the size of eQVzz/h, for the isotope's tabulated quadrupole moment Q (Stone, IAEA, INDC(NDS)-0833, 2021)."], "caution": "Some of these results are doubtful; see the notes after them.", "values": {"sites": {"Rh": {"Vzz_1e21_V_per_m2": -0.21, "asymmetry": 0.0}, "Zn": {"Vzz_1e21_V_per_m2": 0.72, "asymmetry": 0.0, "isotope": "67Zn", "quadrupole_coupling_size_MHz": 2.12, "highest_NQR_line_MHz": 0.635}, "Ga": {"Vzz_1e21_V_per_m2": -1.01, "asymmetry": 0.0, "Vzz_axis": "along c", "isotope": "69Ga", "quadrupole_coupling_size_MHz": 4.19, "highest_NQR_line_MHz": 2.1}}}, "structure": {"cell": {"a": 2.988, "c": 5.984}, "sites": [["Rh", "2g", 0, 0, 0.2552], ["Zn", "1c", 0.5, 0.5, 0], ["Ga", "1d", 0.5, 0.5, 0.5]], "relaxed_in": "r²SCAN", "starting_structure": "a calculated one from the Open Quantum Materials Database"}, "ground_state": {"method": "r²SCAN", "program": "dft", "energy_above_hull_meV_per_atom": 13, "magnetic_order": "none"}, "notes_on_the_results": {"notes": ["By Löwdin's projections, Ga's p orbital along the axis of Vzz holds 0.85 electrons, and the two across it 0.73 each on average. These counts move charge from anions to cations, so they compare only between sites with like neighbours, and to about 0.03 electron. In our tests an imbalance of under 0.2 electron followed the gradient poorly.", "At Rh and Zn, a coarser mesh of k-points may change the gradient by up to a quarter, or by 0.04 × 10²¹ V/m² where it is small.", "The remaining notes are on the crystal's structure and ground state.", "The crystal lies 13 meV per atom above another structure of this formula, one from the Materials Project in space group Fm-3m."]}, "run_times": {"this_property": ["r²SCAN single point with electric field gradients (4 atoms, 18,772 k-points): 18 s on 16 vCPUs (AMD EPYC).", "r²SCAN single point with electric field gradients (4 atoms, 7,056 k-points): 26 s on 4 vCPUs (AMD EPYC).", "r²SCAN single point (4 atoms, 3,872 k-points): 23 s on 4 vCPUs (AMD EPYC).", "Together these used 8.1 vCPU-minutes."]}}